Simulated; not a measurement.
{"formula": "LuPd2Si2", "space_group": "I4/mmm", "property": "surface energy and work function", "of": {"face": "(0 0 1)", "termination": "half a plane of Lu, with Si at 1.14 Å beneath it as cut"}, "method": {"name": "r²SCAN on a slab", "program": "dft", "known_error": "In our r²SCAN tests, work functions were 0.2 eV too low on average and up to 0.7 (37 faces of 16 crystals), and five elements' mean surface energies within 21% of measurement; compounds' are untested."}, "notes": ["The surface stress is rough: in our test on one face of a metal, it went from 0.8 to 1.9 N/m with the mesh and the thickness.", "The cut leaves half of one plane on each side, and a face that ends in a whole plane can have very different values.", "The cut breaks 24.1 Lu–Pd (3.21 Å), 24.1 Lu–Si (3.10 Å) and 6.0 Si–Si (2.29 Å) bonds per nm², for the two new faces together.", "The slab is bare and stoichiometric. A learned potential (PET-OMat) chose its cut and starting positions, from which r²SCAN relaxed it. A reconstruction may have been missed, and no other thickness was tried."], "structure": {"cell": {"a": 4.077, "c": 9.932}, "sites": [["Lu", "2a", 0, 0, 0], ["Pd", "4d", 0, 0.5, 0.25], ["Si", "4e", 0, 0, 0.385]], "relaxed_in": "r²SCAN", "starting_structure": "a calculated one from the Materials Project", "slab": {"atoms": 30, "thickness_A": 14.9, "surface_cell": {"a": 4.08, "b": 8.15, "gamma": 90.0}}}, "values": {"surface_energy_J_per_m2": 1.9, "work_function_eV": 3.28, "tensile_surface_stress_averaged_over_directions_N_per_m": 0.9, "outer_atoms_move_out_from_slab_middle_A": {"Lu": -0.37}}, "ground_state": {"method": "r²SCAN", "program": "dft", "energy_above_hull_meV_per_atom": 0, "magnetic_order": "none"}, "notes_on_the_results": {"notes": ["Another cut of this face gives 1.8 J/m², as the mean of its two sides.", "Another cut of this face gives 1.65 J/m², as the mean of its two sides."]}, "run_times": {"this_property": ["The learned potential PET-OMat, first guess at the structure, which DFT may not use (5 atoms): 9 s on 4 vCPUs (AMD EPYC).", "The learned potential PET-OMat, screening and relaxations of candidate slabs, 3 runs (at most 112 atoms): from 28 s (1 face) to 1.9 min (12 faces) on 16 vCPUs (AMD EPYC), summing to 2.9 min.", "r²SCAN relaxation in a fixed cell, 6 runs (cell with vacuum, 5 steps): from 18 s (15 atoms, 81 k-points) to 87 s (30 atoms, 45 k-points) on 16 vCPUs (Intel Xeon), summing to 6.5 min.", "r²SCAN single point, 8 runs: from 28 s (10 atoms, 1,400 k-points) to 2.0 min (30 atoms, 98 k-points, cell with vacuum) on 16 vCPUs (Intel Xeon), summing to 9.2 min.", "r²SCAN single point, 4 runs: from 22 s (5 atoms, 14×14×14 k-mesh) to 89 s (5 atoms, 2,548 k-points) on 4 vCPUs (Intel Xeon), summing to 4.4 min.", "Together these used 5.2 vCPU-hours.", "These runs were for 6 cuts of its faces together."]}}